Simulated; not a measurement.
{"formula": "KTbS2", "space_group": "R-3m", "property": "point defect", "of": {"defect": "K on Tb's site"}, "method": {"name": "r²SCAN+rVV10 supercell at one k-point, searched from several starting structures in PBEsol, corrected for its size, and set against HSE06's band edges", "program": "VASP 6.6.1, with our DFT code for the band edges and the permittivity, and pydefect 0.10.1 for the correction", "known_error": "This sort of defect wasn't checked systematically, but donors' levels deeper than 0.1 eV were 0.4 eV from measured ones on average, and anion vacancies' 0.6 eV, and localised holes were up to 0.8 eV too deep; formation energies were 0.5 eV off for Schottky and Frenkel pairs, nearly all in halides, and a like calculation of neutral oxygen vacancies was 0.8 eV off."}, "notes": ["Charges from +2 to −2 were calculated, in a supercell of 48 atoms whose images lie 11.1 Å apart. There, at one mean-value k-point, away from Γ, VASP relaxed 14 defect structures with PBEsol, and then, with r²SCAN+rVV10, the best at each charge that the defect held. A relaxation stops, often at its first step in the second functional, once it is predicted to gain under 4 meV more in the first or 8 meV in the second, and that gain is counted. One that runs out of steps may have up to 50 meV left. The size correction (after Kumagai and Oba) uses a static permittivity of 7.0 to 13.4 by axis.", "The remaining notes are on the crystal's structure and ground state.", "Tb is calculated as trivalent, with its 4f electrons held in the core, so their moment and levels are left out. Its PAW file is pslibrary's, regenerated with an added f projector that was set by agreement with VASP.", "The gap in r²SCAN+rVV10 is usually too narrow, but the 4f levels that are left out, above all Pr's and Tb's, can really lie inside a wide gap, and make the real one narrower still."], "caution": "Some of these results are doubtful; see the notes after them.", "structure": {"cell": {"a": 4.037, "c": 21.801}, "sites": [["K", "3a", 0, 0, 0], ["Tb", "3b", 0, 0, 0.5], ["S", "6c", 0, 0, 0.2351]], "relaxed_in": "r²SCAN+rVV10", "starting_structure": "a measured one from the Crystallography Open Database"}, "values": {"host_band_gap_eV": 3.2, "stable_charges": [0, -1, -2], "further_charges_may_be_stable": true, "transition_levels": [{"charges": "0/-1", "above_valence_band_eV": null, "below_conduction_band_eV": null}, {"charges": "-1/-2", "above_valence_band_eV": 0.98, "below_conduction_band_eV": 2.21, "kind": "hole localised at the defect"}], "formation_energy_with_fermi_level_at_valence_band_top_eV": {"0": null, "-1": 2.96, "-2": 3.95}, "formation_energy_with_fermi_level_in_mid_gap_eV": 0.75, "growth_for_these_energies": {"favours_the_defect": "most", "chemical_potentials_from_elements_at_0_K_eV": {"K": -1.58, "Tb": -5.92}, "in_equilibrium_with": ["solid K₂S₂ from the Materials Project"]}, "opposite_growth": {"chemical_potentials_from_elements_at_0_K_eV": {"K": 0.0, "Tb": -0.58}, "in_equilibrium_with": ["solid TbS from the Materials Project"], "adds_to_formation_energy_eV": 3.76}, "unpaired_electrons_outside_4f_shells": {"-1": 1, "-2": 0}, "capture_of_a_carrier": {"charge_before": -1, "captures": "electron", "zero_phonon_line_eV": 2.21, "relaxation_energy_eV": 0.55, "mean_phonon_energy_meV": 23, "huang_rhys_factor": 23.5, "classical_barrier_to_nonradiative_capture_eV": 1.28, "emission_peak_if_radiative_eV": 1.67, "emission_width_at_300_K_eV": 0.41}}, "ground_state": {"method": "r²SCAN+rVV10", "program": "our DFT code", "energy_above_hull_meV_per_atom": 0, "magnetic_order_without_4f_moments": "none"}, "notes_on_the_results": {"notes": ["Aligned by the mean electrostatic potential, HSE06's valence-band top lies 0.36 eV below r²SCAN+rVV10's, and its conduction-band bottom 0.22 eV above r²SCAN+rVV10's, whose gap is 2.62 eV with the supercell's settings. The 4f electrons of Tb are held in the core, so any band edge, level or trapping that they would bring is left out. Unless it is said below, a deep level stays put while those edges move, so its depth changes by that edge's shift.", "The level (0/−1) isn't given: a further hole may well be held like the one before it, but this method can't show how deeply. At the level (−1/−2) the hole is localised on a single S (one with 4 K and 2 Tb neighbours). Its energy is taken from the orbital that it empties, in the distorted cell with that orbital filled, since r²SCAN would spread it out, and moves with the valence-band top from r²SCAN to HSE06. It isn't known whether the defect can turn positive.", "At a charge of −2, it has 6 S at 3.01 Å, where Tb had 6 S at 2.77 Å. At a charge of −1 the defect has the localised hole. 55% of its orbital is on one S, with 13% on another S nearby. The first S's 2 bonds to Tb, of 2.71 Å, lengthen by between 0.11 and 0.15 Å, and its 4 bonds to K, of 3.01 to 3.17 Å, lengthen by between 0.02 and 0.11 Å.", "At a charge of 0 it or the atoms near it can rearrange, but the best such structure that was found misses being stable by 0.42 eV where it comes nearest: it has 6 S at 2.80 to 3.05 Å, where Tb had 6 S at 2.77 Å, and lies 0.5 Å off the site, and 2 S atoms have moved 0.8 Å off their sites, and two S have formed a bond of 2.16 Å.", "At a charge of −1 the defect can capture an electron from the conduction-band bottom, which frees 2.21 eV. The atoms then move, by 3.2 amu^½ Å in mass-weighted distance, and give 0.55 eV to phonons, so the emission peaks at 1.67 eV. Of that relaxation, 0.23 eV is the correction for the cell's size, mostly for the ions' polarisation beyond it. The motion and its forces are only those within the cell. By the forces that set off that motion, the phonons' mean energy is 23 meV, and so the Huang–Rhys factor is 23. That makes the band 0.27 eV wide at half its height in the cold, and 0.41 eV at 300 K. The two states' parabolas cross 1.3 eV up, which is the classical barrier to capture without light. Any error in HSE06's gap passes into these energies. Stiff modes rule the phonons' mean energy, so the Huang–Rhys factor is a lower bound. In our tests in GaN, this method's emission peaks were 0.15 to 0.9 eV too low.", "These further numbers aren't settled. By r²SCAN+rVV10's own states, at 0, −1 and −2, without the trapped one, (0/−1) lies 0.28 eV above the valence-band top. A carrier in a wide orbital is counted from its band edge there, and moves with it from r²SCAN to HSE06. The energy of so spread a hole depends on the cell. At its one k-point, the perfect crystal's highest filled level lies 0.21 eV below the valence-band top.", "These numbers aren't settled, and are only for information. With the Fermi level at the valence-band top, the formation energy came out at 2.87 eV or less at a charge of 0. A bound isn't a run's energy, but that of the next charge with a weakly bound carrier added.", "With the Fermi level less than 1.22 eV below the conduction-band bottom its energy is below zero, so it would form until it had pushed the Fermi level back.", "Only the nearest neighbours are listed, so longer bonds may be left out. HSE06 often makes so wide a gap too narrow, by a few tenths of an eV or, in the widest, by over 2 eV, so levels may lie further from one edge or both than is given, and one just inside the true gap may be missed. The edges' error also passes into the formation energies of charged states, and of those with a shallow or localised carrier."]}, "run_times": {"this_property": ["Our DFT code, r²SCAN single point, 2 runs (4 atoms): 6 s (108 k-points) and 8 s (400 k-points) on 4 vCPUs (AMD EPYC).", "Our DFT code, r²SCAN single point with band energies, 3 runs (4 atoms): from 5 s (108 k-points, bands at 8 k-points) to 7 s (196 k-points, bands at 4 k-points) on 4 vCPUs (AMD EPYC), summing to 19 s.", "Our DFT code, HSE06 single point (4 atoms, 108 k-points): 12 s on 16 vCPUs (AMD EPYC).", "Our DFT code, r²SCAN DFPT Γ-point phonons, permittivity and Born charges with their ground state (4 atoms, 108 k-points, 256-point k-mesh for the field's response in a reduced basis, 400-point k-mesh for the sum of the electric susceptibility): 2.7 min on 4 vCPUs (AMD EPYC).", "pydefect, finite-size charge corrections, 17 runs: 2 to 4 s each on 4 vCPUs (AMD EPYC), summing to 50 s.", "Its runs, timed or not, include those on the perfect crystal, and any on an element, but not those behind its hull of competing phases."]}}